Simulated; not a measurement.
{"formula": "La2YScSb4", "space_group": "P2/m", "property": "orbital make-up of the electronic states", "method": {"name": "r²SCAN+rVV10, with Löwdin's projections of the states", "program": "our DFT code", "known_error": "In our tests on 61 crystals, our DFT code and VASP agreed within 0.05 eV on a centre and 1 point on a share nine times in ten, but another choice of orbitals often changes a share by 10 to 60% of itself, and typically moves a centre by 0.1 eV, or by 0.3 for an early metal's d and 0.7 for a metal's p."}, "notes": ["Our DFT code projects the states on free atoms' orbitals, made orthogonal by Löwdin's method, and our own script averages over energy, so counts and shares are approximate.", "A shell's centre is the mean energy of the middle 80% of its filled states, over all its element's atoms, and its marks are the means around their 10% and 90% points. Its count includes its share of the bonds, so a formally empty shell has one too.", "Energies are from the Fermi level, and states are counted down to −12 eV, or −17 for La 5d, Y 4d, Sc 3d, Sb 5s and Sb 5p. A shell may have gaps between its marks, so its centre is a mean and needn't be a level. Weight in a distant band can pull a mark far out, and the centre too.", "Densities of states are of both spins, and are converged to about 5%, except beside narrow peaks and in dips. Those at the Fermi level are averaged over about 0.1 eV, so beside a steep edge they take in its tail.", "The rest of the states lies in shells that aren't named, such as most elements' outer s, or in no orbital, as between the atoms. Most metals' empty p shells aren't projected on, so their neighbours' counts and shares take in part of that weight.", "The d shells of La, Y and Sc are wide enough to take in part of the neighbours' states, so their weight in the filled states and at the Fermi level can be too high.", "The f shell of La is empty in the free atom, so its count is mixed in from other states, and its weight in the filled states and at the Fermi level depends much on the projection.", "These states are calculated without spin–orbit coupling, which would split Sb 5p."], "structure": {"cell": {"a": 7.671, "b": 4.45, "c": 7.705, "beta": 109.59}, "sites": [["La", "1a", 0, 0, 0], ["La", "1f", 0, 0.5, 0.5], ["Y", "1e", 0.5, 0.5, 0], ["Sc", "1g", 0.5, 0, 0.5], ["Sb", "2m", 0.2684, 0, 0.7497], ["Sb", "2n", 0.2731, 0.5, 0.2641]], "relaxed_in": "r²SCAN+rVV10", "starting_structure": "a calculated one from the Alexandria database"}, "values": {"filled_shells": {"La 5d": {"electrons_per_atom": 2.0, "centre_eV": null, "lower_mark_eV": null, "upper_mark_eV": -1.0}, "La 4f": {"electrons_per_atom": 0.2, "centre_eV": -1.36, "lower_mark_eV": -4.1, "upper_mark_eV": -0.5}, "Y 4d": {"electrons_per_atom": 2.0, "centre_eV": null, "lower_mark_eV": null, "upper_mark_eV": -1.0}, "Sc 3d": {"electrons_per_atom": 1.7, "centre_eV": -1.76, "lower_mark_eV": null, "upper_mark_eV": -1.0}, "Sb 5s": {"electrons_per_atom": 1.5, "centre_eV": -8.8, "lower_mark_eV": -9.3, "upper_mark_eV": -8.1}, "Sb 5p": {"electrons_per_atom": 3.8, "centre_eV": -1.99, "lower_mark_eV": -3.3, "upper_mark_eV": -1.0}}, "states_at_the_fermi_level_per_eV_per_atom": 0.11, "mean_states_per_eV_per_atom_in_ranges_from_the_fermi_level": {"−1.5 to 0 eV": 0.63, "−0.3 to 0 eV": 0.099, "0 to 0.3 eV": 0.12, "0 to 1.5 eV": 0.38}, "shares_at_the_fermi_level_percent": {"Sb 5p": 38, "La 5d": 29, "Sc 3d": 12, "Y 4d": 12, "La 4f": 7, "the rest": 3}, "states_at_the_fermi_level_per_eV_per_atom_of_its_element": {"La 5d": 0.13, "La 4f": 0.03, "Y 4d": 0.1, "Sc 3d": 0.11, "Sb 5s": 0.0, "Sb 5p": 0.085}}, "ground_state": {"method": "r²SCAN+rVV10", "program": "our DFT code", "energy_above_hull_meV_per_atom": 27, "magnetic_order": "none"}, "notes_on_the_results": {"notes": ["Part of La 5d lies far down, among the s bands, which pull its lower mark down to −7.5 eV, and can pull its centre too, which comes out at −2.36 eV, so neither is given as a value.", "Part of Y 4d lies far down, among the s bands, which pull its lower mark down to −7.5 eV, and can pull its centre too, which comes out at −2.32 eV, so neither is given as a value.", "Part of Sc 3d lies far down, among the s bands, which pull its lower mark down to −5.3 eV, so that isn't given as a value.", "Within 1.5 eV of the Fermi level the density of states, per eV and atom and averaged over about 0.1 eV, is highest (1.63) at the lower end of that range. Within 1.5 eV of the Fermi level it is lowest (0.092) at −0.05 eV."]}, "run_times": {"this_property": ["Our DFT code, r²SCAN+rVV10 single point with density of states (8 atoms, 200 k-points, 1,215-point k-mesh for the density of states): 40 s on 16 vCPUs (AMD EPYC)."]}}